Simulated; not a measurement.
{"formula": "La3InAl2", "space_group": "P-3m1", "property": "orbital make-up of the electronic states", "method": {"name": "r²SCAN, with Löwdin's projections of the states", "program": "our DFT code", "known_error": "In our tests on 61 crystals, our DFT code and VASP agreed within 0.05 eV on a centre and 1 point on a share nine times in ten, but another choice of orbitals often changes a share by 10 to 60% of itself, and typically moves a centre by 0.1 eV, or by 0.3 for an early metal's d and 0.7 for a metal's p."}, "notes": ["Our DFT code projects the states on free atoms' orbitals, made orthogonal by Löwdin's method, and our own script averages over energy, so counts and shares are approximate.", "A shell's centre is the mean energy of the middle 80% of its filled states, over all its element's atoms, and its marks are the means around their 10% and 90% points. Its count includes its share of the bonds, so a formally empty shell has one too.", "Energies are from the Fermi level, and states are counted down to −12 eV, or −17 for La 5d, In 5s, In 5p and Al 3p. A shell may have gaps between its marks, so its centre is a mean and needn't be a level. Weight in a distant band can pull a mark far out, and the centre too.", "Densities of states are of both spins, and are converged to about 5%, except beside narrow peaks and in dips. Those at the Fermi level are averaged over about 0.1 eV, so beside a steep edge they take in its tail.", "The rest of the states lies in shells that aren't named, such as most elements' outer s, or in no orbital, as between the atoms. Most metals' empty p shells aren't projected on, so their neighbours' counts and shares take in part of that weight.", "The d shell of La is wide enough to take in part of the neighbours' states, so its weight in the filled states and at the Fermi level can be too high.", "The f shell of La is empty in the free atom, so its count is mixed in from other states, and its weight in the filled states and at the Fermi level depends much on the projection.", "These states are calculated without spin–orbit coupling, which would split In 5p."], "values": {"filled_shells": {"La 5d": {"electrons_per_atom": 2.2, "centre_eV": -1.83, "lower_mark_eV": -4.9, "upper_mark_eV": -0.3}, "La 4f": {"electrons_per_atom": 0.1, "centre_eV": -1.01, "lower_mark_eV": -3.1, "upper_mark_eV": -0.2}, "In 5s": {"electrons_per_atom": 1.2, "centre_eV": -5.43, "lower_mark_eV": -6.2, "upper_mark_eV": -3.5}, "In 5p": {"electrons_per_atom": 1.9, "centre_eV": -1.53, "lower_mark_eV": -3.7, "upper_mark_eV": -0.5}, "Al 3p": {"electrons_per_atom": 1.9, "centre_eV": -1.46, "lower_mark_eV": -3.3, "upper_mark_eV": -0.4}}, "states_at_the_fermi_level_per_eV_per_atom": 0.3, "mean_states_per_eV_per_atom_in_ranges_from_the_fermi_level": {"−1.5 to 0 eV": 0.75, "−0.3 to 0 eV": 0.47, "0 to 0.3 eV": 0.29, "0 to 1.5 eV": 1.16}, "shares_at_the_fermi_level_percent": {"La 5d": 59, "Al 3p": 17, "La 4f": 8, "In 5p": 7, "In 5s": 2, "the rest": 7}, "states_at_the_fermi_level_per_eV_per_atom_of_its_element": {"La 5d": 0.36, "La 4f": 0.048, "In 5s": 0.033, "In 5p": 0.13, "Al 3p": 0.15}}, "structure": {"cell": {"a": 5.466, "c": 13.395}, "sites": [["La", "2c", 0, 0, 0.2442], ["La", "2d", "1/3", "2/3", 0.0782], ["La", "2d", "1/3", "2/3", 0.5835], ["In", "2d", "1/3", "2/3", 0.3315], ["Al", "1a", 0, 0, 0], ["Al", "1b", 0, 0, 0.5], ["Al", "2d", "1/3", "2/3", 0.8322]], "relaxed_in": "r²SCAN", "starting_structure": "a calculated one from the Alexandria database"}, "ground_state": {"method": "r²SCAN", "program": "our DFT code", "energy_above_hull_meV_per_atom": 72, "magnetic_order": "none"}, "notes_on_the_results": {"notes": ["Within 1.5 eV of the Fermi level the density of states, per eV and atom and averaged over about 0.1 eV, is highest (2.09) at +0.80 eV. Within 1.5 eV of the Fermi level it is lowest (0.29) at +0.05 eV."]}, "run_times": {"this_property": ["Our DFT code, r²SCAN single point with density of states (12 atoms, 192 k-points, 980-point k-mesh for the density of states): 16 s on 16 vCPUs (AMD EPYC)."]}}